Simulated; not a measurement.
{"formula": "C7H7N5S", "space_group": "C2/c", "property": "effective masses", "method": {"name": "r²SCAN+rVV10 without spin–orbit coupling or phonons, as the bare bands' conductivity masses, averaged over each edge's carriers at 300 K", "program": "The DFT code and BoltzTraP2 26.3.1"}, "notes": ["A carrier's mass is the harmonic mean over directions.", "The distance to the next band is the least at one k-point, among the states within 0.1 eV of the edge.", "Coordinates of k are in the reciprocal axes of the conventional cell.", "The remaining notes are on the crystal's structure and ground state.", "In a crystal of molecules, the gap in r²SCAN+rVV10 was typically 35 to 45% narrower than by G₀W₀ in our tests."], "values": {"electron_mass_mₑ": 4.8, "electron_masses_by_direction_mₑ": {"at 2° from c": 2.1, "at 2° from the normal to the bc plane": 7.4, "along b": 41}, "electron_density_of_states_mass_mₑ": 6.7, "effective_density_of_conduction_states_at_300_K_per_cm3": 4.3e+20, "conduction_bottom_at": "Γ", "distance_to_the_next_conduction_band_eV": 0.0, "hole_mass_mₑ": 7.1, "hole_masses_by_direction_mₑ": {"at 5° from [10−1]": 3.5, "at 20° from the normal to the bc plane": 11, "along b": 21}, "hole_density_of_states_mass_mₑ": 6.8, "effective_density_of_valence_states_at_300_K_per_cm3": 4.5e+20, "valence_top_at": "zone-boundary point k = (0, 1, 0)", "distance_to_the_next_valence_band_eV": 0.0}, "structure": {"cell": {"a": 7.485, "b": 14.607, "c": 14.845, "beta": 95.81}, "sites": [["C", "8f", 0.007, 0.208, 0.027], ["C", "8f", 0.011, 0.3565, 0.5229], ["C", "8f", 0.0721, 0.2294, 0.3959], ["C", "8f", 0.092, 0.3848, 0.4475], ["C", "8f", 0.1236, 0.32, 0.382], ["C", "8f", 0.1851, 0.0912, 0.8174], ["C", "8f", 0.2079, 0.3395, 0.2999], ["H", "8f", -0.0127, 0.4052, 0.5756], ["H", "8f", 0.0471, 0.1382, 0.0133], ["H", "8f", 0.0944, 0.1767, 0.3472], ["H", "8f", 0.1216, 0.2214, 0.8747], ["H", "8f", 0.1323, 0.4553, 0.4418], ["H", "8f", 0.1731, 0.4499, 0.7403], ["H", "8f", 0.1813, 0.0319, 0.1712], ["N", "8f", 0.0382, 0.2703, 0.9639], ["N", "8f", 0.173, 0.1829, 0.8221], ["N", "8f", 0.1994, 0.4908, 0.796], ["N", "8f", 0.236, 0.2259, 0.7512], ["N", "8f", 0.2373, 0.4232, 0.2618], ["S", "8f", 0.1296, 0.0108, 0.8899]], "relaxed_in": "r²SCAN+rVV10", "starting_structure": "a measured one from the Crystallography Open Database"}, "ground_state": {"method": "r²SCAN+rVV10", "program": "dft", "energy_above_hull_meV_per_atom": 242, "magnetic_order": "none"}, "notes_on_the_results": {"notes": ["The conduction band comes within 0.02 eV of its bottom at the zone-boundary point k = (0, 1, 0) too."], "on_the_method": {"known_error": "We have no test on crystals of molecules or on bands as narrow as its electrons' and holes', whose masses depend strongly on the functional, and whose real carriers often hop as small polarons."}}, "run_times": {"this_property": ["r²SCAN+rVV10 single point with band energies, 6 runs (80 atoms, 12 k-points): from 17 s (bands at 24 k-points) to 3.1 min (bands at 320 k-points) on 16 vCPUs (Intel Xeon), summing to 10 min.", "BoltzTraP2, band interpolation and Boltzmann transport (80 atoms, 10 bands, 556 irreducible k-points): 10 s on 4 vCPUs (AMD EPYC).", "Together these used 2.7 vCPU-hours."]}}